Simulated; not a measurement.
{"formula": "YNbRh2Sb2", "space_group": "Pmn2_1", "property": "Seebeck coefficient against doping and temperature", "of": {"carriers": "electrons"}, "method": {"name": "Boltzmann equation at a constant relaxation time, on HSE06's bands with spin–orbit coupling, as our own script fitted them to its levels and r²SCAN's", "program": "The DFT code and BoltzTraP2 26.3.1", "known_error": "In our tests on 16 doped crystals with gaps under 1 eV in r²SCAN, it missed 66 measured coefficients by 20 μV/K in the median, and nine in ten by under 70. Our checks add no k-points between the lines that a note describes, so a value can occasionally be off by several times what they show, above all where many bands cross near an edge, as in a supercell."}, "notes": ["In an intermetallic compound of a transition metal, HSE06 can make the gap far too wide.", "Each mass is that of one parabolic band with as many electrons and the same conductivity or Seebeck coefficient. Those are of the electrons alone, and count the undoped crystal's own among them.", "The values without an axis are for grains of all orientations side by side.", "While one sign of carrier conducts, the coefficient depends on how the relaxation time changes with energy, and not on its length. The second set of values has scattering in proportion to the density of states, which in doped crystals missed measurements by more, nearly always falling short, and sometimes had the wrong sign.", "Doping only moves the Fermi level in the static crystal's bands, which is crude at 10²¹ per cm³. Phonon drag and polarons are left out, and whether the crystal can be so doped or so heated isn't calculated."], "caution": "Some of these results are doubtful; see the notes after them.", "values": {"net_doping_per_cm3": [1e+18, 1e+19, 1e+20, 1e+21], "seebeck_coefficient_microvolt_per_K": {"300 K": [-486, -293, -138, -53], "600 K": [-616, -420, -237, -107], "900 K": [-633, -498, -307, -149]}, "seebeck_coefficient_with_scattering_by_density_of_states_microvolt_per_K": {"300 K": [-415, -220, -57, -18], "600 K": [-517, -320, -139, -38], "900 K": [-524, -390, -202, -63]}, "seebeck_coefficient_by_axis_microvolt_per_K": {"a": {"300 K": [-488, -295, -141, -58], "600 K": [-623, -426, -244, -111], "900 K": [-586, -503, -313, -150]}, "b": {"300 K": [-476, -283, -125, -44], "600 K": [-598, -402, -220, -128], "900 K": [-670, -500, -312, -181]}, "c": {"300 K": [-488, -295, -140, -52], "600 K": [-618, -421, -238, -99], "900 K": [-653, -494, -303, -139]}}, "conductivity_over_relaxation_time_1e18_per_ohm_m_s": {"300 K": [0.034, 0.33, 3.0, 21], "600 K": [0.027, 0.27, 2.6, 20], "900 K": [0.025, 0.23, 2.2, 19]}, "conductivity_over_relaxation_time_by_axis_1e18_per_ohm_m_s": {"a": {"300 K": [0.031, 0.3, 2.8, 21], "600 K": [0.026, 0.26, 2.5, 21], "900 K": [0.025, 0.23, 2.2, 19]}, "b": {"300 K": [0.018, 0.18, 1.5, 6.7], "600 K": [0.013, 0.13, 1.2, 7.8], "900 K": [0.011, 0.1, 0.99, 8.4]}, "c": {"300 K": [0.052, 0.52, 4.7, 35], "600 K": [0.043, 0.43, 4.1, 32], "900 K": [0.038, 0.36, 3.5, 29]}}, "undoped_seebeck_coefficient_microvolt_per_K": {"600 K": 81, "900 K": 35}, "undoped_seebeck_coefficient_with_scattering_by_density_of_states_microvolt_per_K": {"600 K": 105, "900 K": 97}, "undoped_seebeck_coefficient_by_axis_microvolt_per_K": {"a": {"600 K": 444, "900 K": 288}, "b": {"600 K": -644, "900 K": -321}, "c": {"600 K": -184, "900 K": -175}}, "undoped_conductivity_over_relaxation_time_1e18_per_ohm_m_s": {"600 K": 0.00015, "900 K": 0.0093}, "undoped_conductivity_over_relaxation_time_by_axis_1e18_per_ohm_m_s": {"a": {"600 K": 0.00022, "900 K": 0.014}, "b": {"600 K": 4.1e-05, "900 K": 0.0028}, "c": {"600 K": 0.00019, "900 K": 0.012}}, "undoped_carriers_of_each_sign_per_cm3": {"600 K": 2500000000000000.0, "900 K": 1.9e+17}, "fermi_level_above_the_conduction_band_bottom_eV": {"300 K": [-0.08, -0.02, 0.07, 0.24], "600 K": [-0.23, -0.11, 0.02, 0.22], "900 K": [-0.41, -0.23, -0.05, 0.19]}, "conductivity_mass_in_electron_masses": {"300 K": [0.84, 0.85, 0.94, 1.4], "600 K": [1.0, 1.0, 1.1, 1.4], "900 K": [1.2, 1.2, 1.3, 1.5]}, "seebeck_mass_in_electron_masses": {"300 K": [0.94, 0.96, 1.2, 1.8], "600 K": [1.3, 1.3, 1.4, 1.9], "900 K": [1.6, 1.6, 1.7, 2.0]}, "highest_power_factor_over_relaxation_time_1e10_W_per_m_K2_s": {"300 K": 6.5, "600 K": 23, "900 K": 42}, "doping_at_that_power_factor_per_cm3": {"300 K": 3e+20, "600 K": 1e+21, "900 K": 1e+21}, "seebeck_coefficient_at_that_power_factor_microvolt_per_K": {"300 K": -92, "600 K": -107, "900 K": -149}, "with_a_coefficient_of_at_least_100_microvolt_per_K": {"highest_power_factor_over_relaxation_time_1e10_W_per_m_K2_s": {"300 K": 6.4}, "doping_at_that_power_factor_per_cm3": {"300 K": 2e+20}, "seebeck_coefficient_at_that_power_factor_microvolt_per_K": {"300 K": -101}}, "gap_of_these_bands_eV": 1.07}, "structure": {"cell": {"a": 4.476, "b": 8.972, "c": 6.337}, "sites": [["Y", "2a", 0, 0.1236, 0], ["Nb", "2a", 0, 0.6208, 0.0142], ["Rh", "2a", 0, 0.3905, 0.2737], ["Rh", "2a", 0, 0.849, 0.2341], ["Sb", "2a", 0, 0.13, 0.4957], ["Sb", "2a", 0, 0.624, 0.523]], "relaxed_in": "r²SCAN", "starting_structure": "a calculated one from the Open Quantum Materials Database"}, "ground_state": {"method": "r²SCAN", "program": "dft", "energy_above_hull_meV_per_atom": 0, "magnetic_order": "none"}, "notes_on_the_results": {"notes": ["The bands are r²SCAN's, corrected by a fit to HSE06's own levels at 38 k-points. Near the edges the fit misses a point that is left out of it by about 7 meV, on average.", "The bands have a gap of 1.07 eV, against a gap of 0.72 eV in r²SCAN with spin–orbit coupling.", "Within 0.3 eV of their bottom, the conduction bands have minima at a point near k = (0.45, 0, 0) (2 valleys, in one spin–orbit branch), at the zone-boundary point k = (0.5, 0, 0) (one valley, in one spin–orbit branch, 0.02 eV higher) and at a point near k = (0, 0, 0.4) (2 valleys, 0.30 eV higher). Here k is in the reciprocal axes of the conventional cell. Valleys with a barrier of under 15 meV between them count as one. Where the coupling parts the spins, a valley that is named for a point may lie beside it. Where two bands cross, the interpolation can make the crossing look like a valley.", "The sums count the calculated bands' states within 1.2 eV of the band edges, with BoltzTraP2's limit on the Fermi function's argument (fd._FD_XMAX) set to 60. For the second set, our script finds the mean squared velocity at each energy in bins of 0.005 meV, on up to eight randomly shifted k-meshes.", "BoltzTraP2 interpolated the bands from 443 k-points that symmetry leaves distinct, and misses further points near the edges by about 2 meV. The crystal's lattice planes lie up to 9.0 Å apart, so each k-point near a band edge was put on a line of 12 across the zone, at right angles to those planes. As a check, the sums were repeated with lines of half as many, and with a Fourier series that is smoother from one line to the next, each time with other random shifts. That changes the given tables of Seebeck coefficients and conductivities by 2% or less, with a coefficient's size taken as at least 86 μV/K and at most 500.", "The undoped crystal's own electrons and holes change the coefficient by 10 μV/K or more up to 10¹⁸ per cm³ at 900 K, and the second set's often at heavier doping and lower temperature too. Those values hang on the gap, and on giving electrons and holes the same relaxation time.", "The undoped values hang on the gap, and the coefficient above all on the assumption that electrons and holes have the same relaxation time. At 600 K they hold only for a perfect crystal, since a real one's defects can outnumber so few carriers. At 300 K so few carriers cross the gap that they aren't given.", "The highest power factor is sought among the dopings of 10¹⁷ to 10²¹ per cm³ that give the coefficient the carriers' own sign, and leave the Fermi level within 0.5 eV of the gap. At 600 and 900 K it is still rising at one of those limits. At 300 K its coefficient is under 100 μV/K in size, so the carriers' own conduction of heat would leave a poor thermoelectric.", "The remaining notes are on the crystal's structure and ground state.", "Without spin–orbit coupling, a narrow gap in r²SCAN of a compound of Sb, Te, Hg or Tl can be too wide as well as too narrow."]}, "run_times": {"this_property": ["r²SCAN+SOC single point with band energies, 7 runs (12 atoms, 80 k-points): from 20 s (bands at 8 k-points) to 1.9 min (bands at 56 k-points) on 16 vCPUs, summing to 6.5 min.", "Gaussian-process model of a hybrid's correction to the bands, 3 runs: 2 to 3 s each on 4 vCPUs (AMD EPYC), summing to 7 s.", "HSE06+SOC single point with band energies, 3 runs (12 atoms, 18 k-points, light settings): from 68 s to 2.6 min (both of those: bands at 9 k-points) on 32 vCPUs, summing to 5.7 min.", "r²SCAN+SOC single point with band energies, 3 runs (12 atoms, 80 k-points, bands at 81 k-points): 73 to 77 s each on 16 vCPUs (Intel Xeon), summing to 3.8 min.", "BoltzTraP2, band interpolation and Boltzmann transport, 3 runs (12 atoms, 30 bands): from 35 s (311 irreducible k-points) to 37 s (443 irreducible k-points) on 4 vCPUs (AMD EPYC), summing to 1.8 min.", "BoltzTraP2, band interpolation and search for valleys (12 atoms, 30 bands, 206 irreducible k-points): 4 s on 4 vCPUs (AMD EPYC).", "Together these used 5.9 vCPU-hours."]}}